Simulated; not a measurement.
{"formula": "Li4Ga3Si3O12Cl", "space_group": "P-43n", "property": "band gap under pressure", "method": {"name": "r²SCAN, from cells of slightly less and more volume with the shape and atoms relaxed, at 0 K", "program": "dft", "known_error": "In our tests of r²SCAN on nine mostly stiff crystals without moments, the gap's dE/d ln V was on average 1.0 eV from the measured one and its dE/dP 7 meV per GPa, though a soft crystal's error per GPa can be many times that."}, "notes": ["The remaining notes are on the crystal's structure and ground state.", "The gap in r²SCAN is typically 20 to 30% too narrow, by our tests."], "caution": "Some of these results are doubtful; see the notes after them.", "structure": {"cell": {"a": 8.495}, "sites": [["Li", "8e", 0.171, 0.171, 0.171], ["Ga", "6c", 0.25, 0.5, 0], ["Si", "6d", 0.25, 0, 0.5], ["O", "24i", 0.0998, 0.3739, 0.6453], ["Cl", "2a", 0, 0, 0]], "relaxed_in": "r²SCAN", "starting_structure": "a calculated one from the Materials Project"}, "values": {"gap_slope_with_pressure_meV_per_GPa": null, "gap_slope_with_log_volume_eV": null, "least_direct_gap_slope_with_log_volume_eV": null, "hydrostatic_bulk_modulus_GPa": 58.7}, "ground_state": {"method": "r²SCAN", "program": "dft", "energy_above_hull_meV_per_atom": 5, "band_gap_eV": 5.25, "magnetic_order": "none"}, "notes_on_the_results": {"notes": ["With 2% less and more volume (steps of 0.02 in ln V), and the shape and atoms relaxed, the pressure changes by +1.22 and −1.13 GPa, which is a bulk modulus of 58.7 GPa.", "The r²SCAN gap changes by +40 meV when squeezed and by −80 meV when stretched. Those make no single slope. The squeezed side alone gives a dE/d ln V of −2.00 eV and the stretched side −4.02, and neither counts as a result.", "The least direct gap changes by +40 meV when squeezed and by −80 meV when stretched. Those make no single slope. The squeezed side alone gives a dE/d ln V of −2.00 eV and the stretched side −4.02, and neither counts as a result."]}, "run_times": {"this_property": ["r²SCAN relaxation in a fixed cell, 3 runs (46 atoms, 54 k-points): from 22 s (2 steps) to 38 s (4 steps) on 16 vCPUs (AMD EPYC), summing to 91 s.", "r²SCAN single point with band energies, 3 runs (46 atoms, 3×3×3 k-mesh, bands at 6 k-points): 13 to 15 s each on 16 vCPUs (AMD EPYC), summing to 43 s.", "Together these used 36 vCPU-minutes."]}}